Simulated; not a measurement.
{"formula": "Ni14GaSn", "space_group": "P4/mmm", "property": "magnetocrystalline anisotropy and orbital moments", "method": {"name": "r²SCAN with spin–orbit coupling, in the projected form, by second variation, summed by tetrahedra, without the spins' canting", "program": "dft", "known_error": "On 20 ferromagnetic metals in our tests, given their measured structures and orders, it had the measured easy direction for 16 and the anisotropy constant within a factor of two for 10, but another order can reverse its sign. r²SCAN has no unique form for spins that can tilt. On 60 random magnets with small cells, in the DFT code but with smearing, older PAW data and coarser k-meshes, the spin–orbit part in its multicollinear form, which we trust less, differed from the projected form's by a median of 21%, and had the other sign for 6."}, "notes": ["The anisotropy field is 2K/M, the magnetic hardness is √(K/μ₀M²), and the bound on the energy product is for a coercivity as large as that field.", "The anisotropy is for 0 K, and includes the dipolar energy. We haven't tested the orbital moments against measurements.", "An element's sites are numbered as they come in the structure.", "The remaining notes are on the crystal's structure and ground state.", "r²SCAN can give a metal moments that are too large, or that the real one lacks, and can choose the wrong order."], "caution": "The crystal's structure or ground state is in some doubt; see the notes after the results.", "values": {"anisotropy_constant_MJ_per_m3": 0.22, "anisotropy_energy_meV_per_magnetic_atom": 0.02, "easy_axis": "c", "direction_is_clear_of_the_k_point_error": true, "anisotropy_field_T": 1.0, "magnetic_hardness_parameter": 0.98, "bound_on_the_energy_product_kJ_per_m3": 57, "spin_magnetisation_T": 0.53, "orbital_moments_μB": {"spins along c": {"Ni1": 0.07, "Ni2": 0.075, "Ni3": 0.015, "Ni4": 0.051, "Ni5": 0.042, "Sn": 0.002}, "spins along a": {"Ni1": 0.075, "Ni2": 0.081, "Ni3": 0.022, "Ni4": 0.051, "Ni5": 0.038, "Sn": 0.001}}}, "structure": {"cell": {"a": 5.041, "c": 7.065}, "sites": [["Ni", "1a", 0, 0, 0], ["Ni", "1c", 0.5, 0.5, 0], ["Ni", "2e", 0, 0.5, 0.5], ["Ni", "2f", 0, 0.5, 0], ["Ni", "8r", 0.2458, 0.2458, 0.2378], ["Ga", "1b", 0, 0, 0.5], ["Sn", "1d", 0.5, 0.5, 0.5]], "relaxed_in": "r²SCAN", "starting_structure": "a calculated one from the Alexandria database"}, "ground_state": {"method": "r²SCAN", "program": "dft", "energy_above_hull_meV_per_atom": 42, "magnetic_order": "ferromagnetic", "kind_of_order_is_decided_in_this_method": false}, "notes_on_the_results": {"notes": ["Spin–orbit coupling is added to the collinear state by second variation. In r²SCAN the spin moments within atomic spheres are Ni1 0.93, Ni2 0.96, Ni3 0.30, Ni4 0.81, Ni5 0.62 μB. The magnetic atoms are taken to be those of Ni1, Ni2, Ni4 and Ni5.", "The easy axis is c. Spins at right angles to it, along a, cost 0.0203 meV per magnetic atom more, so K = 0.217 MJ/m³, to within about 0.046 from the k-points and how they are summed.", "In meV per magnetic atom, the energy along a less that along c is made of +0.0180 from spin–orbit coupling in second variation with smearing, +0.0044 from removing the smearing and −0.0022 from the dipolar fields between the atoms (without a sample's shape). Half the change in each element's spin–orbit energy is Ni +0.0174, Ga −0.0008, Sn +0.0016. That splits what two elements cause together equally between them, and would add up to the first part if second order were exact.", "Orbital moments are means over a site's atoms, projected on orthogonalised (Löwdin) atomic orbitals, in second variation, and positive where parallel to the atom's spin.", "The dipolar part is summed over the spin density of the run without spin–orbit coupling. It leaves out each atom's field on itself, taking an atom to be all the points that lie nearest to it. With touching spheres as the atoms, it would be −0.0021 meV per magnetic atom, in place of −0.0022.", "In its projected form, r²SCAN sees the spin density only along the direction that is being tested, so a tilt of the spins away from that direction has no exchange field. Symmetry lets the spins cant when they lie along some of these directions. The projected form leaves out the energy of that canting, which can exceed the whole anisotropy, and reverse its sign.", "The finest k-mesh has 1,728 points. The directions' energies are summed on it by tetrahedra, which have no smearing but converge more slowly with the k-mesh. The density, the spin and orbital moments and the elements' shares have a Gaussian smearing of 0.1 eV. The PAW data and the cutoff, of 528 eV, are the defaults of the DFT code.", "The remaining notes are on the crystal's structure and ground state.", "The magnetic order is undecided, since the lowest states are too close to rank with confidence."]}, "run_times": {"this_property": ["r²SCAN single point (16 atoms, 216 k-points, spin-polarised): 51 s on 8 vCPUs (Intel Xeon).", "NumPy and SciPy, dipolar sum over the spin density: 13 s on 8 vCPUs (Intel Xeon).", "r²SCAN single point with force-theorem magnetic anisotropy, continued from the converged state (16 atoms, 216 k-points, 1,728-point k-mesh for the non-self-consistent bands, spin-polarised): 8.5 min on 8 vCPUs (Intel Xeon).", "Together these used 76 vCPU-minutes."]}}